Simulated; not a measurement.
{"formula": "LiCSO3F3", "space_group": "P2_1/c", "property": "effective masses", "method": {"name": "r²SCAN+rVV10 without spin–orbit coupling or phonons, as the bare bands' conductivity masses, averaged over each edge's carriers at 300 K", "program": "The DFT code and BoltzTraP2 26.3.1", "known_error": "We have no test on bands as narrow as its holes', whose masses depend strongly on the functional, and whose real carriers often hop as small polarons, while in our tests the electrons' masses of 12 semiconductors were 8% off HSE06's."}, "notes": ["The layers lie in the bc plane.", "A carrier's mass is the harmonic mean over directions.", "The distance to the next band is the least at one k-point, among the states within 0.1 eV of the edge.", "Values are capped at 50 mₑ. A heavier mass is only rough, and the interpolation's noise can make it far too light.", "The remaining notes are on the crystal's structure and ground state.", "The gap in r²SCAN+rVV10 is typically 20 to 30% too narrow, by our tests."], "values": {"electron_mass_mₑ": 1.3, "electron_masses_by_direction_mₑ": {"along c": 0.86, "along b": 1.1, "normal to the bc plane": 3.9}, "electron_mass_within_layers_mₑ": 0.94, "electron_density_of_states_mass_mₑ": 1.4, "effective_density_of_conduction_states_at_300_K_per_cm3": 4.1e+19, "conduction_bottom_at": "Γ", "distance_to_the_next_conduction_band_eV": 0.46, "hole_mass_mₑ": 18, "hole_masses_by_direction_mₑ": {"along c": 6.9, "along b": 40, "normal to the bc plane": "over 50"}, "hole_mass_within_layers_mₑ": 12, "hole_density_of_states_mass_mₑ": 19, "effective_density_of_valence_states_at_300_K_per_cm3": 2e+21, "valence_top_at": "Γ", "distance_to_the_next_valence_band_eV": 0.0}, "structure": {"cell": {"a": 9.801, "b": 4.977, "c": 9.484, "beta": 93}, "sites": [["Li", "4e", 0.1035, 0.1116, 0.0927], ["C", "4e", 0.3501, 0.722, 0.4109], ["S", "4e", 0.1843, 0.6038, 0.915], ["O", "4e", 0.091, 0.6815, 0.4542], ["O", "4e", 0.1554, -0.0049, 0.2735], ["O", "4e", 0.2063, 0.0993, 0.5227], ["F", "4e", 0.3403, 0.5159, 0.3221], ["F", "4e", 0.3838, 0.6316, 0.5408], ["F", "4e", 0.4457, 0.6102, 0.8703]], "relaxed_in": "r²SCAN+rVV10", "starting_structure": "a measured one from the Crystallography Open Database"}, "ground_state": {"method": "r²SCAN+rVV10", "program": "dft", "energy_above_hull_meV_per_atom": 135, "magnetic_order": "none"}, "notes_on_the_results": {"notes": ["Holes, whose edge lies at Γ: 6.88 mₑ along c, 40.4 along b and over 2300 normal to the bc plane, with a harmonic mean of 17.6. Within the layers the mass runs from 6.88 mₑ along c to 40.4 along b, with a harmonic mean of 11.8. Their density-of-states mass, with all bands and valleys, is 18.8 mₑ. At the edge's own wavevector, the next band lies 0.03 eV lower. Among the states within 0.1 eV of the edge, that vertical distance falls to zero.", "The remaining notes are on the crystal's structure and ground state.", "Its volume ends 7% smaller than in the measured structure from which it began. The calculation leaves out thermal and zero-point expansion."]}, "run_times": {"this_property": ["r²SCAN+rVV10 single point with band energies, 6 runs (36 atoms, 24 k-points): from 6 s (bands at 1 k-point) to 45 s (bands at 320 k-points) on 16 vCPUs (AMD EPYC), summing to 2.6 min.", "BoltzTraP2, band interpolation and Boltzmann transport (36 atoms, 6 bands, 440 irreducible k-points): 6 s on 4 vCPUs (AMD EPYC).", "Together these used 43 vCPU-minutes."]}}